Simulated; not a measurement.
{"formula": "SrO2", "space_group": "Immm", "property": "relaxed structure and formation energy", "method": {"name": "r²SCAN", "program": "dft", "known_error": "On oxides and halides in our tests, it missed measured formation enthalpies by 0.07 eV per atom and volumes by 1% on average. Its competing phases and elements may have used any of our builds. Put on one zero, their energies agreed within 0.13 meV per atom in nine of ten, but about one magnetic run in fifty ended in another state."}, "notes": ["A learned potential took the relaxation's first steps, and DFT finished it. No distortion of lower symmetry was looked for, except any that an order of spins or orbitals brings, so the crystal may be unstable against one.", "The hull is built from a list of measured and predicted phases of these elements, in the same method. Most of those were relaxed by a learned potential and then loosely by DFT, which in a few left the potential's cell as it was.", "The formation energy is relative to fcc Sr (ferromagnetic in r²SCAN, unlike the real metal; the moments lower that metal by about 8 meV per Sr atom) and O₂ molecules.", "The gap in r²SCAN is typically 20 to 30% too narrow, by our tests."], "caution": "Some of these results are doubtful; see the notes after them.", "values": {"formation_energy_eV_per_atom": -2.075, "energy_above_hull_meV_per_atom": 23, "cohesive_energy_eV_per_atom": 4.57, "band_gap_eV": 2.7, "gap_is_direct": false, "least_direct_gap_eV": 2.81, "density_g_per_cm3": 4.35, "volume_Å3_per_atom": 15.21, "magnetic_order": "none", "dimensions_of_bonding": 3, "is_polar": false, "nearest_neighbours_Å": {"O–O": 1.5, "Sr–O": 2.56}, "neighbours": {"Sr": "8 O (4 at 2.56 and 4 at 2.57 Å)", "O": "1 O at 1.50 Å and 4 Sr (2 at 2.56 and 2 at 2.57 Å)"}, "shortest_distances_of_other_pairs_Å": {"Sr–Sr": 3.91}, "lowest_mixture_of_other_formulas": [{"formula": "SrO", "space_group": "Fm-3m", "share_of_atoms": 0.667, "formation_energy_eV_per_atom": -2.976, "structure_is_from": "the Materials Project"}, {"formula": "O2", "space_group": "C2/m", "share_of_atoms": 0.333, "formation_energy_eV_per_atom": -0.028, "structure_is_from": "the Materials Project"}], "energy_above_that_mixture_meV_per_atom": -82}, "measured": ["Measured on SrO2 (I4/mmm): density 4.78 g/cm³.", "Measured on SrO2 (tetragonal, I4/mmm): density 4.71 g/cm³ (X-ray density).", "Measured on SrO2 (I4/mmm): formation enthalpy -153.6 kcal/mol (298 K).", "Measured on SrO2 (I4/mmm): formation enthalpy -2.22 eV/atom (298 K).", "Measured on SrO2 (I4/mmm): volume 13.76 Å³/atom (diffraction)."], "structure": {"cell": {"a": 4.235, "b": 4.402, "c": 4.895}, "sites": [["Sr", "2a", 0, 0, 0], ["O", "4h", 0, 0.17, 0.5]], "relaxed_in": "r²SCAN", "before_relaxation": {"source": "a calculated one from the Alexandria database", "space_group": "Immm", "cell": {"a": 4.259, "b": 4.474, "c": 4.945}, "sites": [["Sr", "2a", 0, 0, 0], ["O", "4h", 0, 0.1692, 0.5]]}}, "notes_on_the_results": {"notes": ["In a separate calculation of its elastic constants at 0 K, a strain lowered the structure's energy, so it came out mechanically unstable. These values are for it undistorted.", "Through its 8 O, Sr shares edges with 12 Sr.", "The crystal lies 23 meV per atom above another structure of this formula, one from OQMD in space group C2/c. That structure has a formation energy of −2.097 eV per atom and 14.6 Å³ per atom, and is listed with 6 atoms in its primitive cell. On its own mesh of k-points, that structure's gap is 3.7 eV in r²SCAN.", "Another structure of this formula, a measured one (COD 1010114) in space group I4/mmm, lies 13 meV per atom below the crystal.", "No moments survive from a start with parallel spins.", "The band gap is indirect, from the zone-boundary point k = (0.5, 0, 0.5) to a point near k = (0, 0.51, 0). The least direct gap lies at a point near k = (0, 0.53, 0). Here k is in the reciprocal axes of the conventional cell."]}, "run_times": {"relaxation_and_ground_state": ["The learned potential PET-MAD, first guess at the structure, which DFT may not use (3 atoms): 12 s on 4 vCPUs (AMD EPYC).", "r²SCAN single point, 2 runs (3 atoms): 6 s (864 k-points) and 7 s (192 k-points, spin-polarised) on 4 vCPUs (AMD EPYC).", "r²SCAN relaxation (3 atoms, 192 k-points, 5 steps): 6 s on 4 vCPUs (AMD EPYC).", "r²SCAN single point with band energies, 2 runs (3 atoms, 192 k-points): 5 s (bands at 30 k-points) and 6 s (bands at 245 k-points) on 4 vCPUs (AMD EPYC).", "Together these used 2.8 vCPU-minutes."]}}